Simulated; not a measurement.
{"formula": "TiCrAl6", "space_group": "P4/mmm", "property": "plasma frequency and Fermi velocity", "method": {"name": "r²SCAN", "program": "The DFT code and BoltzTraP2 26.3.1", "known_error": "In our tests on 28 metals, its plasma frequencies missed the measured ones by 13% in the median and were mostly too high, most of all in the magnets Fe and FeSn, at 1.7 and 2.6 times the measured."}, "notes": ["BoltzTraP2 interpolated the bands from 168 irreducible k-points. The sums over the Fermi surface are at 300 K, without spin–orbit coupling. The plasma frequency is Drude's, unscreened. All electrons are taken to have one mean free path λ, which isn't calculated. Correlations that make electrons heavier are left out.", "These are the figures of the magnetic order that is given, and can change much with that order.", "The remaining notes are on the crystal's structure and ground state.", "r²SCAN puts the magnetic metals Cr, Fe and Co too low in energy beside many of their compounds, so one that has been made can seem unstable, most of all where that element is among its competing phases.", "r²SCAN can give a metal moments that are too large, or that the real one lacks, and can choose the wrong order."], "caution": "The crystal's structure or ground state is in some doubt; see the notes after the results.", "structure": {"cell": {"a": 3.925, "c": 7.901}, "sites": [["Ti", "1a", 0, 0, 0], ["Cr", "1b", 0, 0, 0.5], ["Al", "1c", 0.5, 0.5, 0], ["Al", "1d", 0.5, 0.5, 0.5], ["Al", "4i", 0, 0.5, 0.2561]], "relaxed_in": "r²SCAN", "starting_structure": "a calculated one from the Alexandria database"}, "values": {"plasma_frequency_eV": 4.24, "rms_fermi_velocity_1e5_m_per_s": 5.85, "resistivity_times_mean_free_path_1e-16_ohm_m2": 19.0, "lowest_plasma_frequency_eV": 4.06, "highest_plasma_frequency_eV": 4.32, "resistivity_times_mean_free_path_along_best_axis_1e-16_ohm_m2": 18.0, "resistivity_times_mean_free_path_along_worst_axis_1e-16_ohm_m2": 21.1, "spin_polarisation_of_current_percent": -45}, "ground_state": {"method": "r²SCAN", "program": "dft", "energy_above_hull_meV_per_atom": 39, "magnetic_order": "ferromagnetic"}, "notes_on_the_results": {"notes": ["The plasma frequency is 4.32 eV in the ab plane and 4.06 along c, with a root mean square of 4.24.", "The resistivity times λ is 18.0 × 10⁻¹⁶ Ω m² in the ab plane and 21.1 along c, with a harmonic mean of 19.0.", "The mean plasma frequency is 2.22 eV for the majority spin and 3.61 eV for the minority spin, which add in squares. In these sums the two spins have 0.16 and 0.14 states per eV and atom, with root-mean-square velocities of 4.22 and 7.25 × 10⁵ m/s. With one relaxation time, the current's spin polarisation is 45%, in favour of the minority spin.", "The remaining notes are on the crystal's structure and ground state.", "Another structure of this formula, one built by analogy with a form of TiMoAl₆, in space group P4/mmm too but with its atoms arranged differently, lies 29 meV per atom below the crystal."]}, "run_times": {"this_property": ["r²SCAN single point with band energies, 3 runs (8 atoms, 784 k-points, spin-polarised): from 12 s (bands at 72 k-points) to 26 s (bands at 320 k-points) on 16 vCPUs (Intel Xeon), summing to 50 s.", "BoltzTraP2, band interpolation and Boltzmann transport, 2 runs (8 atoms, 11 bands): 17 s (168 irreducible k-points) and 20 s (72 irreducible k-points) on 4 vCPUs (AMD EPYC).", "Together these used 16 vCPU-minutes."]}}